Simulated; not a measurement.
{"formula": "LaAlO3", "space_group": "R-3c", "property": "a dopant's or impurity's charge states, levels and formation energy", "of": {"defect": "Si on O's site"}, "series": ["Guests on O's site in LaAlO3 (R-3c)", "Si on O's site in different crystals"], "results": {"r²SCAN": {"method": {"name": "r²SCAN supercell at one k-point, searched from several starting structures in PBEsol, corrected for its size, and set against HSE06's band edges, with the energies of the states that are stable or nearly so from a larger supercell of 200 atoms", "program": "VASP 6.6.1 for the supercells and the alignment of the band edges, and our DFT code for the host's permittivities, gap in HSE06 and competing phases, with our own scripts for the search, the relaxations and the size correction", "known_error": "As it's run here, against 16 measured levels of s and p elements on a site (12 in Si or Ge), this method was 0.09 eV off on average, or 7% of the gap (34% at worst), where guessing mid-gap is 31% off. That passed our mark. It gave no value for 2 more. The tests of the method as it's run here weren't blind: the calculation, and our rules for which values count, were refined after results on those cases had been seen, though nothing was fitted to them. Formation energies were checked only for 8 interstitial 3d metals in Si, and were 0.43 eV (16%) from measured ones on average, and mostly too low.", "formation_energies": "They are VASP's, all lowered by 0.25 eV, which is our DFT code's difference from it on single points at a charge of +4, each with its own elements. That is because VASP's PAW files here are lighter. At a charge of −1 the shifted energy still lies about 0.11 eV below our DFT code's."}, "values": {"host_band_gap_in_HSE06_eV": 5.32, "stable_charges": [6, 4, 3, 2, 0, -1, -2], "further_charges_may_be_stable": true, "transition_levels": [{"charges": "+6/+4", "above_valence_band_eV": 2.54, "below_conduction_band_eV": 2.78}, {"charges": "+4/+3", "above_valence_band_eV": 3.2, "below_conduction_band_eV": 2.12}, {"charges": "+3/+2", "above_valence_band_eV": 3.29, "below_conduction_band_eV": 2.03}, {"charges": "+2/0", "above_valence_band_eV": 3.6, "below_conduction_band_eV": 1.71}, {"charges": "0/-1", "above_valence_band_eV": 4.05, "below_conduction_band_eV": 1.27}, {"charges": "-1/-2", "above_valence_band_eV": 4.14, "below_conduction_band_eV": 1.18}], "formation_energy_with_fermi_level_at_valence_band_top_eV": {"+6": -11.2, "+5": -7.68, "+4": -6.12, "+3": -2.93, "+2": 0.36, "+1": 4.0, "0": 7.57, "-1": 11.62, "-2": 15.76}, "formation_energy_with_fermi_level_in_mid_gap_eV": 4.51, "growth_for_these_energies": {"favours_the_defect": "most", "chemical_potentials_from_elements_at_0_K_eV": {"Si": -0.15, "O": -5.33}, "in_equilibrium_with": ["solid LaSi₂ from the Materials Project", "solid LaAlSi from the Materials Project", "solid Al₂O₃ from the Materials Project"]}, "unpaired_electrons": {"+6": 0, "+4": 0, "+3": 1, "+2": 0, "0": 0, "-1": 1, "-2": 0}, "capture_of_a_carrier": {"charge_before": 3, "captures": "hole", "zero_phonon_line_eV": 3.2, "relaxation_energy_eV": 1.5, "mean_phonon_energy_meV": 42, "huang_rhys_factor": 35.8, "classical_barrier_to_nonradiative_capture_eV": 0.48, "emission_peak_if_radiative_eV": 1.69, "emission_width_at_300_K_eV": 0.72}}, "bader_charges": {"method": "Bader's partition of r²SCAN's density in our DFT code, on VASP's structures and spins, in units of e. They are usually much smaller than formal charges.", "by_the_cell's_charge": {"+6": {"guest": 3.28, "atom_that_it_replaces": -1.58, "nearest_neighbours": [{"element": "O", "count": 5, "mean_charge": -1.63, "in_the_perfect_crystal": -1.58}]}, "+4": {"guest": 1.75, "atom_that_it_replaces": -1.58, "nearest_neighbours": [{"element": "O", "count": 4, "mean_charge": -1.61, "in_the_perfect_crystal": -1.58}]}, "+3": {"guest": 1.05, "atom_that_it_replaces": -1.58, "nearest_neighbours": [{"element": "O", "count": 2, "mean_charge": -1.65, "in_the_perfect_crystal": -1.58}]}, "+2": {"guest": 0.59, "atom_that_it_replaces": -1.58, "nearest_neighbours": [{"element": "O", "count": 2, "mean_charge": -1.64, "in_the_perfect_crystal": -1.58}]}, "0": {"guest": -0.8, "atom_that_it_replaces": -1.58, "nearest_neighbours": [{"element": "Al", "count": 2, "mean_charge": 2.55, "in_the_perfect_crystal": 2.6}, {"element": "O", "count": 1, "mean_charge": -1.58, "in_the_perfect_crystal": -1.58}]}, "−1": {"guest": -1.47, "atom_that_it_replaces": -1.58, "nearest_neighbours": [{"element": "La", "count": 4, "mean_charge": 1.96, "in_the_perfect_crystal": 2.15}, {"element": "Al", "count": 2, "mean_charge": 2.55, "in_the_perfect_crystal": 2.6}]}, "−2": {"guest": -1.81, "atom_that_it_replaces": -1.58, "nearest_neighbours": [{"element": "La", "count": 4, "mean_charge": 1.9, "in_the_perfect_crystal": 2.15}, {"element": "Al", "count": 2, "mean_charge": 2.54, "in_the_perfect_crystal": 2.6}]}}}, "second_code": {"method": "Our DFT code repeated the stable states in r²SCAN as single points on VASP's structures and spins, with its own PAW files and its own energies of the elements. It then searched each for a lower electronic state, with the spin free and the atoms held. The structures, the band edges, any change in a larger supercell and any hydrogen-like estimate are taken from the first calculation, so those aren't checked.", "levels_above_valence_band": {"(+6/+4)": {"VASP_eV": 2.54, "dft_eV": 2.59, "difference_as_percent_of_the_gap": 1.0}, "(+4/+3)": {"VASP_eV": 3.2, "dft_eV": 3.23, "difference_as_percent_of_the_gap": 0.7}, "(+3/+2)": {"VASP_eV": 3.29, "dft_eV": 3.31, "difference_as_percent_of_the_gap": 0.3}, "(+2/0)": {"VASP_eV": 3.6, "dft_eV": 3.63, "difference_as_percent_of_the_gap": 0.5}, "(0/−1)": {"VASP_eV": 4.05, "dft_eV": 4.06, "difference_as_percent_of_the_gap": 0.2}, "(−1/−2)": {"VASP_eV": 4.14, "dft_eV": 4.11, "difference_as_percent_of_the_gap": -0.5}}, "formation_energy_from_the_elements_in_mid_gap": {"VASP_eV": 9.95, "dft_eV": 9.7, "difference_as_percent": -2.5}, "search_by_charge": {"+6": "It found no state more than 0.05 eV lower.", "+4": "It found no state more than 0.05 eV lower.", "+3": "It found no state more than 0.05 eV lower.", "+2": "It found no state more than 0.05 eV lower.", "0": "It found no state more than 0.05 eV lower.", "−1": "It found no state more than 0.05 eV lower.", "−2": "It found no state more than 0.05 eV lower."}}, "g0w0": {"method": "Our DFT code ran G₀W₀ from r²SCAN, without spin–orbit coupling, on the host's own cell, with a k-mesh of 3×3×3, and on the defect's closed shells, with the supercell's 80 sites and one k-point. A closed shell's quasiparticle gives the level with the atoms held, and our own code corrects that for the cell's size, taking its charge as a point. VASP's energy of the relaxation that follows is added where an electron leaves, and subtracted where one arrives. A level that takes several electrons at once is the mean of its steps. These levels weren't converged in the cell's size or checked against measurements, and a d or f level can depend strongly on the functional from which G₀W₀ starts.", "host's_gap_eV": 5.89, "levels": {"(+6/+4)": {"r²SCAN's_level_as_percent_of_HSE06's_gap": 48, "G₀W₀'s_level_above_its_valence_band_eV": 2.77, "as_percent_of_its_gap": 47, "steps": [{"from_charge": 6, "to_charge": 5, "G₀W₀'s_level_with_the_atoms_held_eV": 5.18, "r²SCAN's_relaxation_energy_eV": 1.41, "doubt": "Relaxed from its copy nearest the initial structure, the final state lies 0.06 eV higher in this supercell, so the relaxation energy is unsure by at least that difference.", "change_in_a_larger_supercell_eV": 0.17}, {"from_charge": 4, "to_charge": 5, "G₀W₀'s_level_with_the_atoms_held_eV": 0.29, "r²SCAN's_relaxation_energy_eV": 1.18, "change_in_a_larger_supercell_eV": 0.13}]}, "(+4/+3)": {"r²SCAN's_level_as_percent_of_HSE06's_gap": 60, "no_value_in_G₀W₀": "No quasiparticle is mainly that orbital."}, "(+3/+2)": {"r²SCAN's_level_as_percent_of_HSE06's_gap": 62, "G₀W₀'s_level_above_its_valence_band_eV": 3.5, "as_percent_of_its_gap": 59, "steps": [{"from_charge": 2, "to_charge": 3, "G₀W₀'s_level_with_the_atoms_held_eV": 2.87, "r²SCAN's_relaxation_energy_eV": 0.68, "change_in_a_larger_supercell_eV": -0.05}]}, "(+2/0)": {"r²SCAN's_level_as_percent_of_HSE06's_gap": 68, "G₀W₀'s_level_above_its_valence_band_eV": 3.86, "as_percent_of_its_gap": 66, "steps": [{"from_charge": 2, "to_charge": 1, "G₀W₀'s_level_with_the_atoms_held_eV": 5.58, "r²SCAN's_relaxation_energy_eV": 1.46, "change_in_a_larger_supercell_eV": -0.16}, {"from_charge": 0, "to_charge": 1, "G₀W₀'s_level_with_the_atoms_held_eV": 3.21, "r²SCAN's_relaxation_energy_eV": 0.67, "change_in_a_larger_supercell_eV": -0.12}]}, "(0/−1)": {"r²SCAN's_level_as_percent_of_HSE06's_gap": 76, "G₀W₀'s_level_above_its_valence_band_eV": 4.46, "as_percent_of_its_gap": 76, "steps": [{"from_charge": 0, "to_charge": -1, "G₀W₀'s_level_with_the_atoms_held_eV": 6.18, "r²SCAN's_relaxation_energy_eV": 1.67, "change_in_a_larger_supercell_eV": -0.06}]}, "(−1/−2)": {"r²SCAN's_level_as_percent_of_HSE06's_gap": 78, "G₀W₀'s_level_above_its_valence_band_eV": 4.4, "as_percent_of_its_gap": 75, "steps": [{"from_charge": -2, "to_charge": -1, "G₀W₀'s_level_with_the_atoms_held_eV": 4.01, "r²SCAN's_relaxation_energy_eV": 0.71, "change_in_a_larger_supercell_eV": -0.33}]}}}}, "HSE06": {"method": {"name": "HSE06 supercell at one k-point, with the atoms relaxed from where r²SCAN left them after a search in PBEsol, and corrected for its size, with r²SCAN's changes of energy in a larger supercell of 200 atoms", "program": "Our DFT code, after the semilocal runs in VASP 6.6.1, with our own scripts for the search, the relaxations and the size correction", "known_error": "As it's run here, against 18 measured levels of s and p elements on a site (13 in Si or Ge), this method was 0.08 eV off on average, or 9% of the gap (36% at worst), and mostly too high, where guessing mid-gap is 32% off. That passed our mark. The tests of the method as it's run here weren't blind: the calculation, and our rules for which values count, were refined after results on those cases had been seen, though nothing was fitted to them."}, "values": {"host_band_gap_eV": 5.48, "stable_charges": [6, 4, 2, 0, -2], "further_charges_may_be_stable": true, "transition_levels": [{"charges": "+6/+4", "above_valence_band_eV": 2.64, "below_conduction_band_eV": 2.84}, {"charges": "+4/+2", "above_valence_band_eV": 3.4, "below_conduction_band_eV": 2.08}, {"charges": "+2/0", "above_valence_band_eV": 3.64, "below_conduction_band_eV": 1.84}, {"charges": "0/-2", "above_valence_band_eV": 4.13, "below_conduction_band_eV": 1.34}]}}, "DD-RSH-CAM": {"method": {"name": "DD-RSH-CAM supercell at one k-point, with the atoms relaxed from where r²SCAN left them after a search in PBEsol, and corrected for its size, with r²SCAN's changes of energy in a larger supercell of 200 atoms", "program": "Our DFT code, after the semilocal runs in VASP 6.6.1, with our own scripts for the search, the relaxations and the size correction", "known_error": "As it's run here, against 16 measured levels of s and p elements on a site (13 in Si or Ge), this method was 0.10 eV off on average, or 10% of the gap (42% at worst), and mostly too high, where guessing mid-gap is 31% off. That passed our mark. It gave no value for 2 more. The tests of the method as it's run here weren't blind: the calculation, and our rules for which values count, were refined after results on those cases had been seen, though nothing was fitted to them."}, "values": {"host_band_gap_eV": 6.42, "stable_charges": [6, 4, 2, 0, -2], "further_charges_may_be_stable": true, "transition_levels": [{"charges": "+6/+4", "above_valence_band_eV": 3.49, "below_conduction_band_eV": 2.93}, {"charges": "+4/+2", "above_valence_band_eV": 4.15, "below_conduction_band_eV": 2.27}, {"charges": "+2/0", "above_valence_band_eV": 4.41, "below_conduction_band_eV": 2.01}, {"charges": "0/-2", "above_valence_band_eV": 4.89, "below_conduction_band_eV": 1.53}]}}}, "agreement": "The functionals r²SCAN, HSE06 and DD-RSH-CAM agree that this defect can turn positive (a donor level) or negative (an acceptor level), but not on its charges: in r²SCAN it is stable at a charge of +6, +4, +3, +2, 0, −1 and −2; in HSE06 and DD-RSH-CAM at +6, +4, +2, 0 and −2. A level counts here however deep it is, and needn't dope the crystal. Further charges may be stable in each. Of the levels that can be compared, (+6/+4) differs most: r²SCAN, HSE06 and DD-RSH-CAM put it 48%, 48% and 54% of the way up their gaps, and differ by 6% of the gap. These results aren't independent: the hybrids start from r²SCAN's structures and spins, or from each other's, and try no other charge, and r²SCAN takes HSE06's band edges.", "formation_energy_from_the_elements_in_mid_gap": {"about": "The guest comes from its element at 0 K, and any atom that it replaces returns to its own, so no compound limits their chemical potentials. The Fermi level is in the middle of HSE06's gap, and each method has its own lowest charge there. The elements have r²SCAN's structures and magnetic orders in each method, but for weak moments and moves worth under 0.05 eV, and any change that r²SCAN found in a larger supercell is added in each. Unless it's noted otherwise, the r²SCAN and rev-vdW-DF2 values are VASP's, shifted by our DFT code's difference from it on single points in r²SCAN. The HSE06 value comes from the same code and supercells as its levels, with no dispersion forces. The rev-vdW-DF2 value comes from single points in VASP on r²SCAN's structures and spins, at each charge within 0.5 eV of the lowest in r²SCAN. HSE06's and rev-vdW-DF2's formation energies haven't been checked against measurements. The shift of VASP's values is 0.25 eV downwards.", "r²SCAN": {"program": "VASP, shifted towards our DFT code", "charge": 4, "energy_eV": 9.7}, "HSE06": {"program": "our DFT code", "charge": 4, "energy_eV": 9.32, "by_charge_with_fermi_level_at_valence_band_top_eV": {"+6": -6.91, "+4": -1.64, "+2": 5.16, "0": 12.44, "−2": 20.71}}, "rev-vdW-DF2": {"program": "VASP, shifted towards our DFT code", "charge": 4, "energy_eV": 9.81}, "agreement": {"on_the_sign": "they agree", "spread_eV": 0.49, "spread_as_percent_of_the_mean_size": 5}}, "explaining_quantities": {"about": "These are for the first supercell, and the charges that came out stable, except those whose energy is only an estimate. Each functional relaxes from the last one's structure, and stops once it's predicted to gain under 8 meV more (16 in r²SCAN, after its first step), so distances may be a few hundredths of an Å off its own minimum, or still the last one's. One k-point can split bonds that should be equal, by as much as 6% for a soft centre in a narrow gap, and so a splitting of that size doesn't show a real distortion. A guest's move off its site may be false too. Orbitals are Kohn–Sham ones at the supercell's one k-point, which misses the band edges, and count from that functional's own valence-band top with no correction for the cell's charge, so they aren't transition levels. The nearest atoms needn't all be bonded.", "host_band_edges_on_r²SCAN's_structure_with_the_mean_potentials_aligned": {"r²SCAN": {"valence_band_top_eV": 0.0, "conduction_band_bottom_eV": 4.39}, "HSE06": {"valence_band_top_eV": -0.78, "conduction_band_bottom_eV": 4.54}}, "host_static_permittivity_in_r²SCAN_principal_values": [26.1, 26.1, 29.2], "r²SCAN": {"moments_and_shares": "within VASP's atomic spheres", "nearest_atoms_of_the_replaced_atom_Å": {"Al": [1.9, 1.9]}, "by_charge": {"+6": {"nearest_atoms_Å": {"O": [1.61, 1.71, 1.73, 1.78, 1.79]}, "guest_off_its_site_Å": 2.21, "largest_move_of_a_host_atom_Å": 1.23, "the_cell's_moment_μB": 0, "highest_filled_orbital": {"eV": -0.22, "percent_on_the_guest": 0}, "lowest_empty_orbital": {"eV": 4.27, "percent_on_the_guest": 6}}, "+4": {"nearest_atoms_Å": {"O": [1.82, 1.83, 1.83, 1.83]}, "guest_off_its_site_Å": 0.83, "largest_move_of_a_host_atom_Å": 0.58, "the_cell's_moment_μB": 0, "highest_filled_orbital": {"eV": 0.68, "percent_on_the_guest": 25}, "lowest_empty_orbital": {"eV": 4.35, "percent_on_the_guest": 10}}, "+3": {"nearest_atoms_Å": {"O": [1.69, 1.7]}, "guest_off_its_site_Å": 0.7, "largest_move_of_a_host_atom_Å": 0.54, "the_cell's_moment_μB": 1, "moment_on_the_guest_μB": 0.24, "highest_filled_orbital": {"eV": 1.95, "percent_on_the_guest": 31}, "lowest_empty_orbital": {"eV": 3.33, "percent_on_the_guest": 28}}, "+2": {"nearest_atoms_Å": {"O": [1.75, 1.76]}, "guest_off_its_site_Å": 0.62, "largest_move_of_a_host_atom_Å": 0.54, "the_cell's_moment_μB": 0, "highest_filled_orbital": {"eV": 2.7, "percent_on_the_guest": 31}, "lowest_empty_orbital": {"eV": 4.2, "percent_on_the_guest": 15}}, "0": {"nearest_atoms_Å": {"O": [1.87], "Al": [2.16, 2.27]}, "guest_off_its_site_Å": 0.24, "largest_move_of_a_host_atom_Å": 0.59, "the_cell's_moment_μB": 0, "highest_filled_orbital": {"eV": 2.8, "percent_on_the_guest": 32}, "lowest_empty_orbital": {"eV": 4.6, "percent_on_the_guest": 8}}, "-1": {"nearest_atoms_Å": {"Al": [2.2, 2.2], "La": [2.66]}, "guest_off_its_site_Å": 0.06, "largest_move_of_a_host_atom_Å": 0.32, "the_cell's_moment_μB": 1, "moment_on_the_guest_μB": 0.23, "highest_filled_orbital": {"eV": 2.95, "percent_on_the_guest": 32}, "lowest_empty_orbital": {"eV": 3.74, "percent_on_the_guest": 28}}, "-2": {"nearest_atoms_Å": {"Al": [2.18, 2.18], "La": [2.64, 2.71]}, "guest_off_its_site_Å": 0.04, "largest_move_of_a_host_atom_Å": 0.33, "the_cell's_moment_μB": 0, "highest_filled_orbital": {"eV": 3.28, "percent_on_the_guest": 30}, "lowest_empty_orbital": {"eV": 4.83, "percent_on_the_guest": 0}}}}, "HSE06": {"moments_and_shares": "Hirshfeld's and Voronoi's, in our DFT code", "nearest_atoms_of_the_replaced_atom_Å": {"Al": [1.9, 1.91]}, "by_charge": {"+6": {"nearest_atoms_Å": {"O": [1.6, 1.71, 1.73, 1.78, 1.78]}, "guest_off_its_site_Å": 2.2, "largest_move_of_a_host_atom_Å": 1.21, "the_cell's_moment_μB": 0, "highest_filled_orbital": {"eV": -0.21, "percent_on_the_guest": 0}, "lowest_empty_orbital": {"eV": 5.44, "percent_on_the_guest": 6}}, "+4": {"nearest_atoms_Å": {"O": [1.8, 1.81, 1.82, 1.82]}, "guest_off_its_site_Å": 0.84, "largest_move_of_a_host_atom_Å": 0.56, "the_cell's_moment_μB": 0, "highest_filled_orbital": {"eV": 1.08, "percent_on_the_guest": 36}, "lowest_empty_orbital": {"eV": 5.71, "percent_on_the_guest": 9}}, "+2": {"nearest_atoms_Å": {"O": [1.74, 1.75]}, "guest_off_its_site_Å": 0.61, "largest_move_of_a_host_atom_Å": 0.55, "the_cell's_moment_μB": 0, "highest_filled_orbital": {"eV": 3.17, "percent_on_the_guest": 42}, "lowest_empty_orbital": {"eV": 5.37, "percent_on_the_guest": 26}}, "0": {"nearest_atoms_Å": {"O": [1.86], "Al": [2.17, 2.26]}, "guest_off_its_site_Å": 0.24, "largest_move_of_a_host_atom_Å": 0.61, "the_cell's_moment_μB": 0, "highest_filled_orbital": {"eV": 3.24, "percent_on_the_guest": 44}, "lowest_empty_orbital": {"eV": 5.71, "percent_on_the_guest": 10}}, "-2": {"nearest_atoms_Å": {"Al": [2.18, 2.18], "La": [2.64, 2.71]}, "guest_off_its_site_Å": 0.02, "largest_move_of_a_host_atom_Å": 0.33, "the_cell's_moment_μB": 0, "highest_filled_orbital": {"eV": 3.73, "percent_on_the_guest": 44}, "lowest_empty_orbital": {"eV": 5.92, "percent_on_the_guest": 3}}}}, "DD-RSH-CAM": {"moments_and_shares": "Hirshfeld's and Voronoi's, in our DFT code", "nearest_atoms_of_the_replaced_atom_Å": {"Al": [1.9, 1.91]}, "by_charge": {"+6": {"nearest_atoms_Å": {"O": [1.59, 1.69, 1.71, 1.77, 1.79]}, "guest_off_its_site_Å": 2.18, "largest_move_of_a_host_atom_Å": 1.21, "the_cell's_moment_μB": 0, "highest_filled_orbital": {"eV": -0.22, "percent_on_the_guest": 0}, "lowest_empty_orbital": {"eV": 6.52, "percent_on_the_guest": 4}}, "+4": {"nearest_atoms_Å": {"O": [1.79, 1.79, 1.8, 1.8]}, "guest_off_its_site_Å": 0.8, "largest_move_of_a_host_atom_Å": 0.6, "the_cell's_moment_μB": 0, "highest_filled_orbital": {"eV": 1.5, "percent_on_the_guest": 38}, "lowest_empty_orbital": {"eV": 6.79, "percent_on_the_guest": 5}}, "+2": {"nearest_atoms_Å": {"O": [1.72, 1.73]}, "guest_off_its_site_Å": 0.55, "largest_move_of_a_host_atom_Å": 0.61, "the_cell's_moment_μB": 0, "highest_filled_orbital": {"eV": 3.62, "percent_on_the_guest": 43}, "lowest_empty_orbital": {"eV": 6.59, "percent_on_the_guest": 26}}, "0": {"nearest_atoms_Å": {"O": [1.83], "Al": [2.18, 2.27]}, "guest_off_its_site_Å": 0.23, "largest_move_of_a_host_atom_Å": 0.65, "the_cell's_moment_μB": 0, "highest_filled_orbital": {"eV": 3.66, "percent_on_the_guest": 45}, "lowest_empty_orbital": {"eV": 6.78, "percent_on_the_guest": 6}}, "-2": {"nearest_atoms_Å": {"Al": [2.19, 2.19], "La": [2.65, 2.72, 2.74]}, "guest_off_its_site_Å": 0.02, "largest_move_of_a_host_atom_Å": 0.34, "the_cell's_moment_μB": 0, "highest_filled_orbital": {"eV": 4.12, "percent_on_the_guest": 45}, "lowest_empty_orbital": {"eV": 6.95, "percent_on_the_guest": 4}}}}}, "structure": {"host": {"relaxed_in": "r²SCAN", "relaxed_by": "our DFT code", "cell": {"a": 5.369, "c": 13.111}, "sites": [["La", "6a", 0, 0, 0.25], ["Al", "6b", 0, 0, 0], ["O", "18e", 0.47, 0, 0.25]], "starting_structure": "a measured one from the Crystallography Open Database"}, "defect_in_r²SCAN": {"supercell_vectors_Å": [[-5.369, 3.1, 8.74], [-5.369, -3.1, -8.74], [0.0, -6.199, 8.74]], "the_16_nearest_atoms_from_the_guest_by_charge_Å": {"+6": [["O", -0.64, -1.47, 0.07], ["O", 0.13, 0.13, -1.7], ["O", 0.19, 1.06, 1.36], ["O", -1.55, 0.85, -0.21], ["O", 1.63, -0.68, 0.33], ["Al", -1.73, -0.61, -1.54], ["La", 1.91, 1.56, -0.56], ["Al", 1.24, -2.33, 0.87], ["La", -1.72, -0.61, 2.15], ["Al", -1.4, 2.57, 0.72], ["O", -0.04, 3.25, -0.42], ["Al", 1.3, 1.14, 2.92], ["O", -3.14, -1.24, -0.63], ["O", 0.13, -2.81, 2.15], ["O", -1.36, -2.01, -2.61], ["La", 1.27, -2.1, -2.59]], "+4": [["O", 0.5, 1.74, -0.19], ["O", 0.51, 0.4, 1.71], ["O", 0.51, -1.74, 0.19], ["O", 0.52, -0.4, -1.71], ["Al", -0.85, -1.76, -1.24], ["Al", -0.84, 1.77, 1.25], ["La", 2.59, 0.01, 0.0], ["La", -0.77, -1.66, 2.35], ["La", -0.77, 1.67, -2.35], ["O", -2.03, 0.98, 2.34], ["O", -2.04, -0.98, -2.35], ["O", -2.05, -2.55, -0.15], ["O", -2.04, 2.55, 0.15], ["La", -3.4, 0.01, 0.0], ["O", 2.29, -1.58, 2.24], ["O", 2.29, 1.59, -2.23]], "+3": [["O", 0.76, 1.5, 0.21], ["O", 0.75, -0.69, -1.36], ["Al", -0.49, -2.16, -0.83], ["Al", -0.49, 1.52, 1.74], ["La", -0.5, 1.54, -2.13], ["La", 2.66, -0.33, 0.47], ["O", -1.77, -1.18, -1.79], ["O", -1.74, 2.15, 0.5], ["O", 0.9, -2.66, 0.32], ["O", 0.86, 0.57, 2.63], ["La", -3.14, -0.24, 0.36], ["La", -0.37, -1.83, 2.6], ["O", -1.77, 0.75, 2.73], ["O", -1.73, -2.87, 0.24], ["O", 2.45, 1.4, -1.95], ["O", -2.94, 1.31, -1.82]], "+2": [["O", 0.84, 1.52, 0.21], ["O", 0.8, -0.68, -1.41], ["Al", -0.38, -2.14, -0.85], ["Al", -0.4, 1.55, 1.71], ["La", -0.39, 1.53, -2.11], ["La", 2.65, -0.31, 0.42], ["O", -1.72, -1.23, -1.84], ["O", -1.66, 2.26, 0.51], ["O", 0.94, 0.62, 2.65], ["O", 1.02, -2.71, 0.25], ["La", -3.02, -0.2, 0.31], ["La", -0.27, -1.79, 2.54], ["O", -1.7, 0.78, 2.69], ["O", -1.62, -2.86, 0.22], ["O", 2.52, 1.41, -1.97], ["O", -2.85, 1.32, -1.83]], "0": [["O", 1.04, -0.43, -1.5], ["Al", -0.17, -1.91, -1.01], ["Al", 0.05, 1.82, 1.34], ["La", -0.01, 1.78, -2.08], ["O", 1.38, 2.39, 0.12], ["La", 2.77, 0.13, 0.24], ["O", -1.46, -1.03, -2.15], ["La", -2.8, 0.03, 0.12], ["O", 1.26, -2.5, 0.12], ["La", 0.02, -1.57, 2.37], ["O", -1.34, 2.63, 0.3], ["O", 1.37, 0.98, 2.44], ["O", -1.33, 1.03, 2.46], ["O", -1.42, -2.75, -0.07], ["O", -2.51, 1.59, -1.99], ["O", -2.48, -1.43, 2.18]], "-1": [["Al", 0.19, -1.82, -1.22], ["Al", 0.25, 1.79, 1.26], ["La", -2.66, -0.01, 0.0], ["O", 1.5, -0.72, -2.19], ["La", 0.24, 1.61, -2.23], ["La", 0.27, -1.59, 2.26], ["O", -1.16, 1.08, 2.38], ["O", 1.65, 2.34, 0.09], ["O", 1.63, -2.37, -0.05], ["La", 2.88, 0.0, 0.04], ["O", 1.54, 0.8, 2.31], ["O", -1.19, -1.15, -2.38], ["O", -1.08, 2.69, 0.2], ["O", -1.09, -2.72, -0.17], ["O", -2.23, -1.49, 2.09], ["O", -2.24, 1.49, -2.08]], "-2": [["Al", 0.2, -1.76, -1.27], ["Al", 0.19, 1.78, 1.24], ["La", -2.64, 0.01, -0.01], ["La", 0.22, -1.56, 2.21], ["La", 0.23, 1.56, -2.23], ["La", 2.83, 0.01, -0.02], ["O", 1.49, -0.77, -2.33], ["O", 1.49, 0.82, 2.31], ["O", 1.65, -2.38, -0.14], ["O", 1.64, 2.39, 0.09], ["O", -1.1, -2.69, -0.19], ["O", -1.21, -1.11, -2.42], ["O", -1.11, 2.7, 0.16], ["O", -1.21, 1.16, 2.4], ["O", -2.28, -1.47, 2.08], ["O", -2.28, 1.5, -2.12]]}}}, "notes": {"on all the methods": ["Charges from +6 to −2 were calculated, in a supercell of 80 atoms whose images lie 10.7 Å apart. There, at one mean-value k-point, away from Γ, VASP relaxed 150 defect structures with PBEsol, and then, with r²SCAN, the best at each charge that the defect held. A relaxation stops, often at its first step in the second functional, once it is predicted to gain under 4 meV more in the first or 8 meV in the second (16 after its first step), and that gain is counted. One that runs out of steps may have up to 50 meV left. The size correction (after Kumagai and Oba) uses a static permittivity of 26 to 29 by axis. Of the structures in PBEsol, 80 began from random distortions, at charges of +6, +4, +3, +2, +1, 0, −1 and −2, and six of these came to no usable end. Where PBEsol left other forms near the best there, the lowest few were relaxed in r²SCAN too. Last, 19 in PBEsol began from the best structure of a nearby charge. That stage, with its finds carried to nearby charges, lowered the first supercell's own state by 0.27 eV at +6. Since the first supercell's size can decide between close structures, five more of them, at charges of +6, +4, +3 and −1, were relaxed in r²SCAN in a larger one too. No clearly lower state came of that.", "At a charge of −2 the larger supercell changed the energy by far more than is usual, so the two cells may have relaxed to different structures, and the energies and levels there are less sure.", "Only the nearest neighbours are listed, so longer bonds may be left out.", "Every value leaves out spin–orbit coupling, which in r²SCAN hardly changes the host's gap.", "The host was relaxed with its symmetry kept. On a coarser k-mesh that both codes took, VASP's gap with the supercell's PAW files differs from our DFT code's in HSE06 by +0.005 eV (+0.1%), and in DD-RSH-CAM by +0.012 eV (+0.2%).", "DD-RSH-CAM's share of exact exchange comes from the electronic permittivity in r²SCAN, and wasn't made self-consistent. Fitted to the screening in the random-phase approximation on r²SCAN's bands, its inverse range is 1.53 Å⁻¹.", "The search can still miss a lower structure. In 91 settled defects of a random sample, twelve further random starting structures at each charge that they held lowered the least energy at some Fermi level by over 0.1 eV in 11, in r²SCAN's first supercell. The median of those falls was 0.4 eV (17% of the gap), and the largest 1.9 eV. Counting unstable charges too, 27 of 424 states fell by over 0.1 eV. This record's values include no such further random structures.", "At a charge of +6, the stage with random starts replaced the search's earlier state, for a gain of under 0.5 eV. That earlier state may not have gone on to any larger supercell or hybrid, where it could be the lower. ", "To scale any error here, 0.1 eV is 1.9% of this crystal's gap in HSE06. The tests and other runs of ours that the methods' notes cite mostly used earlier builds of the programs."], "on r²SCAN": ["Aligned by the mean electrostatic potential, HSE06's valence-band top lies 0.78 eV below r²SCAN's, and its conduction-band bottom 0.14 eV above r²SCAN's, whose gap is 4.39 eV with the supercell's settings. Unless it is said below, a deep level stays put while those edges move, so its depth changes by that edge's shift.", "With r²SCAN, VASP also relaxed the states that are stable or nearly so in a larger supercell, of 200 atoms whose images lie 14.2 Å apart, and corrected them likewise. That changed their energies by −0.26 eV at +6, −0.10 eV at +5, +0.03 eV at +4, +0.04 eV at +3, −0.01 eV at +2, −0.17 eV at +1, −0.29 eV at 0, −0.36 eV at −1 and −0.69 eV at −2. The results include those changes, while the structures and the relaxation that follows a capture are the first cell's. Any other charge takes the change of the nearest one that was repeated. Counting from the valence-band top, the first cell alone gave (+6/+4) at 2.39 eV; (+4/+3) at 3.19 eV; (+3/+2) at 3.34 eV; (+2/0) at 3.74 eV; (0/−1) at 4.11 eV; (−1/−2) at 4.47 eV. A still larger cell might move (+6/+4), (+2/0) and (−1/−2) by up to as much again, either way.", "The level (+6/+4) takes more than one electron at once (negative U), and there the charge +5 lies 0.98 eV higher. The level (+2/0) takes more than one electron at once, but there the charge +1 lies 0.04 eV higher, so near that a negative U isn't shown.", "At a charge of −2, it has 2 Al at 2.18 Å and 4 La at 2.64 to 2.83 Å, where O had 2 Al at 1.90 Å and 4 La at 2.52 to 2.85 Å. At a charge of −1, with one unpaired electron and 37% of the atoms' spin on one Si, it has 2 Al at 2.20 Å and 4 La at 2.66 to 2.88 Å, where O had 2 Al at 1.90 Å and 4 La at 2.52 to 2.85 Å. At a charge of 0, it has 1 O at 1.87 Å, 2 Al at 2.16 to 2.27 Å and 2 La at 2.74 to 2.84 Å, where O had 2 Al at 1.90 Å and 3 La at 2.52 to 2.68 Å (of which 1 La is now 2.80 Å away). At a charge of +2, it has 2 O at 1.75 Å and 1 La at 2.64 Å, where O had 2 Al at 1.90 Å and 3 La at 2.52 to 2.68 Å (of which 2 La are now 3.04 to 3.11 Å away and 2 Al are now 2.34 Å away), and lies 0.6 Å off the site. At a charge of +3, with one unpaired electron and 52% of the atoms' spin on one Si and one La, it has 2 O at 1.70 Å and 1 La at 2.67 Å, where O had 2 Al at 1.90 Å and 3 La at 2.52 to 2.68 Å (of which 2 La are now 3.16 to 3.20 Å away and 2 Al are now 2.36 Å away), and lies 0.7 Å off the site.", "At a charge of +3 the defect can capture a hole from the valence-band top, which frees 3.20 eV. The atoms then move, by 7.8 amu^½ Å in mass-weighted distance, and give 1.50 eV to phonons, so the emission peaks at 1.69 eV. Of that relaxation, 0.51 eV is the correction for the cell's size, mostly for the ions' polarisation beyond it. The motion and its forces are only those within the cell. By the forces that set off that motion, the phonons' mean energy is 42 meV, and so the Huang–Rhys factor is 36. That makes the band 0.59 eV wide at half its height in the cold, and 0.72 eV at 300 K. The two states' parabolas cross 0.48 eV up, which is the classical barrier to capture without light. Any error in HSE06's gap passes into these energies. Stiff modes rule the phonons' mean energy, so the Huang–Rhys factor is a lower bound. The hole is taken from its band's edge, though by this method it first traps itself in this crystal, by 0.36 eV, which would lower the zero-phonon line by as much. In our tests of an earlier version of this method in GaN, emission peaks were 0.15 to 0.9 eV too low, or 4 to 26% of its gap.", "Much of the conduction-band bottom lies on La, whose 4f levels r²SCAN misplaces, so the defect's levels are less sure than usual. At a charge of +6 the correction for the cell's size is 3.1 eV. It takes the charge as a point, and hasn't been tested here at so high a charge, so what rests on that state is less sure than usual.", "O₂ is taken as no richer than at 1000 K and 1 bar, and all else is at 0 K. With the Fermi level less than 1.87 eV above the valence-band top its energy is below zero, so it would form until it had pushed the Fermi level back.", "The size correction reaches 3.1 eV in the first supercell, so the energy at a charge of +6, +5 and +4 is less sure. The charges +3 and −1 are stable by 0.05 eV at most, which is within this method's error, so they may not all be stable. Its structure at a charge of +6 and +4 isn't described here, and may differ by bonds that are broken or made. HSE06 often makes so wide a gap too narrow, by a few tenths of an eV or, in the widest, by over 2 eV, so levels may lie further from one edge or both than is given, and one just inside the true gap may be missed. The edges' error also passes into the formation energies of charged states, and of those with a shallow or localised carrier.", "The chemical potentials rest on energies at 0 K in r²SCAN, by our DFT code, of the elements, the host and any competing phases, each relaxed within its symmetry and searched for lower magnetic states in small cells. Those phases were picked from lists of known and predicted crystals by earlier calculations and learned potentials' estimates, so one may have been missed. Unmeasured cells that seem to be only the host with a little of the guest weren't counted.", "The potentials depend on a compound of which our lists have no measured structure. If it isn't really so stable, the defect would usually cost less."], "on HSE06": ["Our DFT code then relaxed the perfect cell and nine of the defect's structures in HSE06, on the same lattice. The perfect cell's atoms moved by up to 0.03 Å, which gained 0.03 eV, and the defect's structures were given the same moves beforehand. The valence-band top and the gap of 5.48 eV are HSE06's by our DFT code for the crystal's own cell, whose atoms were relaxed likewise, but on a k-mesh and with its symmetry kept. That widened the gap by 0.16 eV.", "At each structure's end our DFT code searched for a lower electronic state, with the net spin free. The atoms were held in that search, so it can miss a state that is lower only once they have moved. For the states that count it found none more than 0.03 eV lower.", "With r²SCAN, VASP also relaxed the states that are stable or nearly so in a larger supercell, of 200 atoms whose images lie 14.2 Å apart, and corrected them likewise. That changed their energies by −0.26 eV at +6, −0.10 eV at +5, +0.03 eV at +4, +0.04 eV at +3, −0.01 eV at +2, −0.17 eV at +1, −0.29 eV at 0, −0.36 eV at −1 and −0.69 eV at −2. HSE06 wasn't run in that cell, and its energies at those charges are given the same changes. A still larger cell might move a level by up to as much again, either way. Any other charge takes the change of the nearest one that was repeated.", "As the Fermi level rises through the gap, the defect's charge goes from +6 to +4, then +2, then 0, then −2. (+6/+4) lies 2.64 eV above the valence-band top and 2.84 eV below the conduction-band bottom. It takes more than one electron at once (negative U), and there the charge +5 lies 1.07 eV higher. (+4/+2) lies 3.40 eV above the valence-band top and 2.08 eV below the conduction-band bottom. It takes more than one electron at once (negative U), and there the charge +3 lies 0.11 eV higher. (+2/0) lies 3.64 eV above the valence-band top and 1.84 eV below the conduction-band bottom. It takes more than one electron at once, but there the charge +1 lies 0.10 eV higher, so near that a negative U isn't shown. (0/−2) lies 4.13 eV above the valence-band top and 1.34 eV below the conduction-band bottom. It takes more than one electron at once, but there the charge −1 lies 0.07 eV higher, so near that a negative U isn't shown.", "Counting from the valence-band top, the study from r²SCAN's energies, in HSE06's gap of 5.32 eV on r²SCAN's structure, has (+6/+4) at 2.54 eV; (+4/+3) at 3.20 eV; (+3/+2) at 3.29 eV; (+2/0) at 3.60 eV; (0/−1) at 4.05 eV; (−1/−2) at 4.14 eV.", "At a charge of −2, it has 2 Al at 2.18 Å and 4 La at 2.64 to 2.81 Å, where O had 2 Al at 1.91 Å and 4 La at 2.49 to 2.87 Å. At a charge of 0, it has 1 O at 1.86 Å, 2 Al at 2.17 to 2.26 Å and 2 La at 2.74 to 2.82 Å, where O had 2 Al at 1.91 Å and 3 La at 2.49 to 2.69 Å (of which 1 La is now 2.79 Å away). At a charge of +2, it has 2 O at 1.75 Å and 1 La at 2.64 Å, where O had 2 Al at 1.91 Å and 3 La at 2.49 to 2.69 Å (of which 2 La are now 3.02 to 3.10 Å away and 2 Al are now 2.34 Å away), and lies 0.6 Å off the site. At a charge of +4, it has 4 O at 1.81 Å, where O had 2 Al at 1.91 Å and 3 La at 2.49 to 2.69 Å (of which 3 La are now 2.97 to 3.38 Å away and 2 Al are now 2.32 Å away), and lies 0.8 Å off the site. At a charge of +6, it has 5 O at 1.60 to 1.78 Å and 1 La at 2.54 Å, where O had 2 Al at 1.91 Å and 3 La at 2.49 to 2.69 Å (of which 2 La are now 2.81 to 4.81 Å away and 2 Al are now 2.77 to 3.39 Å away), and lies 2.2 Å off the site, and 2 O atoms have moved 1.1 to 1.2 Å towards the defect's site.", "The defect's own relaxation in HSE06 gained 0.07 eV at +6, 0.05 eV at +5, 0.05 eV at +4, 0.03 eV at +3, 0.03 eV at +2, 0.02 eV at +1, 0.03 eV at 0, 0.02 eV at −1 and 0.03 eV at −2.", "The following capture's numbers are only for information, and aren't settled, since one of its two states isn't counted as stable. At a charge of +2 the defect can capture a hole from the valence-band top, which frees 3.29 eV. The atoms then move, by 1.9 amu^½ Å in mass-weighted distance, and give 0.76 eV to phonons, so the emission peaks at 2.53 eV. Of that relaxation, 0.34 eV is the correction for the cell's size, mostly for the ions' polarisation beyond it. The motion and its forces are only those within the cell. By the forces that set off that motion, the phonons' mean energy is 64 meV, and so the Huang–Rhys factor is 12. That makes the band 0.52 eV wide at half its height in the cold, and 0.56 eV at 300 K. The two states' parabolas cross 2.1 eV up, which is the classical barrier to capture without light. Any error in HSE06's gap passes into these energies. This capture is at the level (+3/+2), 3.29 eV above the valence-band top and 2.19 eV below the conduction-band bottom. That isn't among the levels above, since the state at a charge of +3 misses being stable by 0.11 eV where it comes nearest. In that state, with one unpaired electron and 38% of the atoms' spin on one Si, it has 2 O at 1.68 Å and 1 La at 2.68 Å, where O had 2 Al at 1.91 Å and 3 La at 2.49 to 2.69 Å (of which 2 La are now 3.14 to 3.18 Å away and 2 Al are now 2.36 Å away), and lies 0.7 Å off the site.", "Much of the conduction-band bottom lies on La, whose 4f levels r²SCAN misplaces, so the defect's levels are less sure than usual. At a charge of +6 the correction for the cell's size is 2.3 eV. It takes the charge as a point, and hasn't been tested here at so high a charge, so what rests on that state is less sure than usual.", "HSE06 often makes so wide a gap too narrow, by a few tenths of an eV or, in the widest, by over 2 eV, so levels may lie further from one edge or both than is given, and one just inside the true gap may be missed.", "At a charge of +6 it has moved so far that it is really an interstitial beside a vacancy."], "on DD-RSH-CAM": ["Our DFT code then relaxed the perfect cell and nine of the defect's structures in DD-RSH-CAM, on the same lattice. The perfect cell's atoms moved by up to 0.02 Å, which gained 0.02 eV, and the defect's structures were given the same moves beforehand. The valence-band top and the gap of 6.42 eV are DD-RSH-CAM's by our DFT code for the crystal's own cell, whose atoms were relaxed likewise, but on a k-mesh and with its symmetry kept. That widened the gap by 0.10 eV. DD-RSH-CAM's share of exact exchange falls from 100% at short range to 23% at long range, which is the inverse of the crystal's electronic permittivity, and is half way between at 0.3 Å.", "At each structure's end our DFT code searched for a lower electronic state, with the net spin free. The atoms were held in that search, so it can miss a state that is lower only once they have moved. For the states that count it found none more than 0.03 eV lower.", "With r²SCAN, VASP also relaxed the states that are stable or nearly so in a larger supercell, of 200 atoms whose images lie 14.2 Å apart, and corrected them likewise. That changed their energies by −0.26 eV at +6, −0.10 eV at +5, +0.03 eV at +4, +0.04 eV at +3, −0.01 eV at +2, −0.17 eV at +1, −0.29 eV at 0, −0.36 eV at −1 and −0.69 eV at −2. DD-RSH-CAM wasn't run in that cell, and its energies at those charges are given the same changes. A still larger cell might move a level by up to as much again, either way. Any other charge takes the change of the nearest one that was repeated.", "As the Fermi level rises through the gap, the defect's charge goes from +6 to +4, then +2, then 0, then −2. (+6/+4) lies 3.49 eV above the valence-band top and 2.93 eV below the conduction-band bottom. It takes more than one electron at once (negative U), and there the charge +5 lies 1.05 eV higher. (+4/+2) lies 4.15 eV above the valence-band top and 2.27 eV below the conduction-band bottom. It takes more than one electron at once, but there the charge +3 lies 0.06 eV higher, so near that a negative U isn't shown. (+2/0) lies 4.41 eV above the valence-band top and 2.01 eV below the conduction-band bottom. It takes more than one electron at once (negative U), and there the charge +1 lies 0.11 eV higher. (0/−2) lies 4.89 eV above the valence-band top and 1.53 eV below the conduction-band bottom. It takes more than one electron at once, but there the charge −1 lies 0.07 eV higher, so near that a negative U isn't shown.", "Counting from the valence-band top, the study from r²SCAN's energies, in HSE06's gap of 5.3 eV, has (+6/+4) at 2.54 eV; (+4/+3) at 3.20 eV; (+3/+2) at 3.29 eV; (+2/0) at 3.60 eV; (0/−1) at 4.05 eV; (−1/−2) at 4.14 eV. That puts (+6/+4) 2.78 eV, (+4/+3) 2.12 eV, (+3/+2) 2.03 eV, (+2/0) 1.72 eV, (0/−1) 1.27 eV and (−1/−2) 1.18 eV below HSE06's conduction-band bottom.", "At a charge of −2, it has 2 Al at 2.19 Å and 4 La at 2.65 to 2.81 Å, where O had 2 Al at 1.90 Å and 4 La at 2.51 to 2.86 Å. At a charge of 0, it has 1 O at 1.83 Å, 1 Al at 2.18 Å and 2 La at 2.75 to 2.83 Å, where O had 2 Al at 1.90 Å and 3 La at 2.51 to 2.69 Å (of which 1 La is now 2.80 Å away and 1 Al is now 2.27 Å away). At a charge of +2, it has 2 O at 1.72 Å and 1 La at 2.66 Å, where O had 2 Al at 1.90 Å and 3 La at 2.51 to 2.69 Å (of which 2 La are now 3.01 to 3.05 Å away and 2 Al are now 2.34 Å away), and lies 0.6 Å off the site. At a charge of +4, it has 4 O at 1.79 Å, where O had 2 Al at 1.90 Å and 3 La at 2.51 to 2.69 Å (of which 3 La are now 2.96 to 3.36 Å away and 2 Al are now 2.32 Å away), and lies 0.8 Å off the site. At a charge of +6, it has 5 O at 1.59 to 1.79 Å and 1 La at 2.54 Å, where O had 2 Al at 1.90 Å and 3 La at 2.51 to 2.69 Å (of which 2 La are now 2.81 to 4.80 Å away and 2 Al are now 2.77 to 3.40 Å away), and lies 2.2 Å off the site, and 2 O atoms have moved 1.1 to 1.2 Å towards the defect's site.", "The defect's own relaxation in DD-RSH-CAM gained 0.09 eV at +6, 0.11 eV at +5, 0.09 eV at +4, 0.09 eV at +3, 0.08 eV at +2, 0.04 eV at +1, 0.05 eV at 0, 0.04 eV at −1 and 0.03 eV at −2.", "The following capture's numbers are only for information, and aren't settled, since one of its two states isn't counted as stable. At a charge of +2 the defect can capture a hole from the valence-band top, which frees 4.09 eV. The atoms then move, by 1.9 amu^½ Å in mass-weighted distance, and give 0.79 eV to phonons, so the emission peaks at 3.30 eV. Of that relaxation, 0.34 eV is the correction for the cell's size, mostly for the ions' polarisation beyond it. The motion and its forces are only those within the cell. By the forces that set off that motion, the phonons' mean energy is 65 meV, and so the Huang–Rhys factor is 12. That makes the band 0.53 eV wide at half its height in the cold, and 0.58 eV at 300 K. The two states' parabolas cross 3.5 eV up, which is the classical barrier to capture without light. Any error in DD-RSH-CAM's gap passes into these energies. This capture is at the level (+3/+2), 4.09 eV above the valence-band top and 2.33 eV below the conduction-band bottom. That isn't among the levels above, since the state at a charge of +3 misses being stable by 0.06 eV where it comes nearest. In that state, with one unpaired electron and 38% of the atoms' spin on one Si, it has 2 O at 1.67 Å and 1 La at 2.70 Å, where O had 2 Al at 1.90 Å and 3 La at 2.51 to 2.69 Å (of which 2 La are now 3.11 to 3.14 Å away and 2 Al are now 2.36 Å away), and lies 0.6 Å off the site.", "Much of the conduction-band bottom lies on La, whose 4f levels r²SCAN misplaces, so the defect's levels are less sure than usual. At a charge of +6 the correction for the cell's size is 2.2 eV. It takes the charge as a point, and hasn't been tested here at so high a charge, so what rests on that state is less sure than usual.", "In our tests on oxides of Zn, Cd or main-group metals, DD-RSH-CAM's gap was usually wider than the measured one, in nine of them by 0.7 eV on average. So this gap may be too wide, and levels may lie nearer one edge or both than is given.", "At a charge of +6 it has moved so far that it is really an interstitial beside a vacancy."]}, "run_times": ["HSE06 single point, with a search for lower states, in our DFT code, 2 runs (80 atoms): 240 s each on 8 vCPUs (AMD EPYC).", "HSE06 relaxation, with a search for lower states, in our DFT code, 10 runs (80 atoms): 300 to 1,214 s each on 8 vCPUs (AMD EPYC, Intel Xeon).", "HSE06 band edges of the host in our DFT code (10 atoms): 9 s on 16 vCPUs (AMD EPYC).", "HSE06 relaxation of the host's own cell in our DFT code (10 atoms): 35 s on 8 vCPUs (Intel Xeon).", "HSE06 band edges of the host in our DFT code (10 atoms): 36 s on 8 vCPUs (Intel Xeon).", "DD-RSH-CAM single point, with a search for lower states, in our DFT code, 2 runs (80 atoms): 349 to 384 s each on 8 vCPUs (AMD EPYC).", "DD-RSH-CAM relaxation, with a search for lower states, in our DFT code, 10 runs (80 atoms): 354 to 2,295 s each on 8 vCPUs (AMD EPYC, Intel Xeon).", "DD-RSH-CAM band edges of the host in our DFT code (10 atoms): 19 s on 16 vCPUs (AMD EPYC).", "DD-RSH-CAM relaxation of the host's own cell in our DFT code (10 atoms): 54 s on 8 vCPUs (Intel Xeon).", "DD-RSH-CAM band edges of the host in our DFT code (10 atoms): 38 s on 8 vCPUs (AMD EPYC).", "HSE06 single point of a reference in our DFT code, 2 runs (2 atoms): 10 to 11 s each on 8 vCPUs (AMD EPYC).", "r²SCAN single point, with a search for lower states, in our DFT code, 8 runs (80 atoms): 42 to 209 s each on 8 vCPUs (AMD EPYC, Intel Xeon).", "r²SCAN single point of a reference in our DFT code, 2 runs (2 atoms): 3 to 9 s each on 8 vCPUs (AMD EPYC).", "G₀W₀ of the host in our DFT code (10 atoms): 23 s on 16 vCPUs (Intel Xeon).", "G₀W₀ of a doped supercell in our DFT code, 5 runs (80 atoms): 69 to 258 s each on 16 vCPUs (AMD EPYC, Intel Xeon)."]}